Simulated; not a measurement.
{"material": "AlN with Gd on 16.7% of the cation sites, as a (0001) film at +1% biaxial strain", "series": ["AlN with 8 X on cation sites, in a cell of 48 formula units, as a film at +1% strain: the element X changes", "AlN with n Gd on cation sites, in a cell of 48 formula units, as a film at +1% strain: the number n changes", "AlN with 8 Gd on cation sites, in a cell of 48 formula units, as a film: the strain changes"], "method": "Plane-wave PAW DFT in our DFT code, with static nuclei, in a neutral periodic cell of 48 formula units, Al40Gd8N48. Structures were searched with the learned potential PET-MAD, which also proposed the steps, and relaxed on r²SCAN+rVV10's forces at the k-point (¼, ¼, ¼). Values in r²SCAN, PBEsol and LDA are each relaxed again in that functional, on its own lattice, and HSE06's are single points on the r²SCAN+rVV10 structures. Energies, gaps and charges are taken on four k-points that include Γ, after a search for lower electronic states, which also tries spin in the main method, and in the others if the gap is narrow. A gap is between the last filled and the first empty level there, a defect's included. The smooth cutoff is centred at 570 eV, or 510 eV in HSE06. The film is a bulk cell with no surfaces, whose plane is held at this strain from the same composition's stress-free wurtzite phase (positive is tensile). Its height is free. The cations are in one fixed quasi-random arrangement. The 4f shell of Gd is held in the core. Coordinations are Hoppe's effective ones, with their weighted bond lengths. The layered structure is the wurtzite's own cell, relaxed with each column's mean buckling held at zero, so it needn't be a minimum. Two cells' levels are lined up by the mean electrostatic potential at their N atoms. There is no vibrational, surface or interface energy.", "known_errors": ["The checks against measurements give mean differences, for r²SCAN+rVV10 unless another method is named. Our marks were set beforehand. A value's is in brackets, and changes between compositions or stresses have to be within 50% of their size, with 80% going the right way.", "The lattice constant a, against AlScN and GaScN films: 0.8% off on 13 values (mark 1%); the changes are 31% off; 9 of 9 go the right way. This met our marks.", "The ratio c/a, against AlScN, AlBN, GaScN and ZnMgO films: 0.9% off on 20 values (mark 1.5%); the changes are 33% off; 12 of 12 go the right way. This met our marks.", "The HSE06 gap, against AlScN, AlBN, AlYN and ZnMgO films: 12% off on 13 values (mark 10%); the changes are 39% off; 7 of 8 go the right way. This missed our marks.", "The dopant's share past which rock salt is lower than wurtzite, against where it first appears in films: 33% off on 4 values (mark 25%). This missed our marks. It's 49% against 35 to 40% in AlScN, 37% against 58% in ZnMgO, and 19% against 30% in AlCrN.", "Other dopants weren't checked, nor the effects of vacancies or strain.", "VASP's r²SCAN+rVV10 differs by 1% on 7 energies (of 339 meV per formula unit on average).", "In undoped crystals, on 33 energies (of 350 meV per formula unit on average), the differences from the RPA are 3% for r²SCAN+rVV10, 5% for r²SCAN, 9% for PBEsol, 6% for LDA and 4% for HSE06.", "A doped cell's stress-free phases are searched twice, the second time harder. So a lower form may remain.", "Another quasi-random arrangement of the dopants changed 36 energies between phases by 5% on average, and 27 meV per formula unit at most."], "energy_over_the_wurtzite_phase_meV_per_formula_unit": {"layered hexagonal (held flat)": {"r²SCAN+rVV10": 368.8, "r²SCAN": 371.3, "PBEsol": 325.5, "LDA": 334.5, "HSE06": 365.3, "methods_agree_on_the_sign": "yes"}}, "lowest_of_these": {"r²SCAN+rVV10": "wurtzite", "r²SCAN": "wurtzite", "PBEsol": "wurtzite", "LDA": "wurtzite", "HSE06": "wurtzite"}, "changes": {"from": "AlN with Gd on 16.7% of the cation sites, as a (0001) film at 0% biaxial strain", "the layered hexagonal (held flat) phase's energy over the wurtzite phase's, in meV per formula unit": {"r²SCAN+rVV10": -61.1, "r²SCAN": -58.8, "PBEsol": -61.7, "LDA": -64.7, "HSE06": -59.7, "methods_agree_on_the_sign": "yes"}, "the wurtzite phase's gap, in eV": {"r²SCAN+rVV10": -0.06, "r²SCAN": -0.07, "PBEsol": -0.05, "LDA": -0.06, "HSE06": -0.06, "methods_agree_on_the_sign": "yes"}, "the wurtzite phase's last filled and first empty levels, in eV": {"HSE06": [0.0, -0.06]}}, "phases": {"wurtzite": {"search": "PET-MAD relaxed 17 starts, of which 17 kept this phase, and r²SCAN+rVV10 refined 1.", "r²SCAN+rVV10": {"a_A": 3.26, "c_A": 5.067, "c_over_a": 1.554, "mean_u": 0.3888, "least_and_most_buckling_of_a_column_A": [0.16, 0.69], "volume_per_cation_site_A3": 23.31, "by_element": {"Al": {"coordination": 3.9, "bond_A": 1.917, "bader_charge_e": 2.49}, "Gd": {"coordination": 4.1, "bond_A": 2.249, "bader_charge_e": 1.88}, "N": {"coordination": 3.6, "bond_A": 1.933, "bader_charge_e": -2.38}}, "mean_stress_in_the_plane_GPa": 3.5}, "r²SCAN": {"a_A": 3.265, "c_A": 5.076}, "PBEsol": {"a_A": 3.266, "c_A": 5.06}, "LDA": {"a_A": 3.24, "c_A": 5.018}, "gap_eV": {"r²SCAN+rVV10": 3.65, "r²SCAN": 3.67, "PBEsol": 3.05, "LDA": 3.17, "HSE06": 4.39}}, "layered hexagonal (held flat)": {"r²SCAN+rVV10": {"a_A": 3.26, "c_A": 4.682, "c_over_a": 1.436, "mean_u": 0.5, "least_and_most_buckling_of_a_column_A": [0.0, 0.0], "volume_per_cation_site_A3": 21.54, "by_element": {"Al": {"coordination": 3.5, "bond_A": 1.858, "bader_charge_e": 2.5}, "Gd": {"coordination": 4.4, "bond_A": 2.211, "bader_charge_e": 1.85}, "N": {"coordination": 3.2, "bond_A": 1.87, "bader_charge_e": -2.4}}, "mean_stress_in_the_plane_GPa": -18.6}, "r²SCAN": {"a_A": 3.265, "c_A": 4.71}, "PBEsol": {"a_A": 3.266, "c_A": 4.642}, "LDA": {"a_A": 3.24, "c_A": 4.592}, "gap_eV": {"r²SCAN+rVV10": 2.33, "r²SCAN": 2.39, "PBEsol": 1.86, "LDA": 1.79, "HSE06": 3.01}, "last_filled_and_first_empty_levels'_shifts_from_the_wurtzite_phase_eV": {"HSE06": [1.09, -0.28]}}}, "r²SCAN+rVV10_structure_of_the_wurtzite_phase": {"cell_A": [[9.779, 0.0, 0.0], [0.0, 11.292, 0.0], [0.0, 0.0, 10.133]], "fractional_positions": {"Al": "0.0031 0.0004 0.9997; 0.1612 0.2467 0.9976; 0.9963 0.1607 0.2470; 0.1607 0.4073 0.2444; 0.9917 0.0003 0.5008; 0.1530 0.2514 0.4970; 0.9964 0.1658 0.7491; 0.1596 0.4077 0.7546; 0.0104 0.5054 0.9948; 0.1574 0.7558 0.0037; 0.0051 0.6761 0.2494; 0.1548 0.9250 0.2468; 0.9934 0.4995 0.5090; 0.1507 0.7595 0.5035; 0.9946 0.6690 0.7506; 0.1547 0.9222 0.7559; 0.3271 0.9991 0.0018; 0.4990 0.2516 0.0070; 0.3278 0.1757 0.2438; 0.5084 0.3990 0.2493; 0.5064 0.2431 0.4925; 0.3277 0.1573 0.7539; 0.3295 0.4887 0.0150; 0.4964 0.7539 0.9977; 0.5057 0.9271 0.2551; 0.5126 0.7562 0.5137; 0.4992 0.9198 0.7515; 0.8331 0.2517 0.9918; 0.6716 0.1590 0.2567; 0.6763 0.9966 0.5027; 0.8333 0.2494 0.5078; 0.6676 0.1630 0.7417; 0.8415 0.4197 0.7539; 0.6647 0.4994 0.9986; 0.8472 0.7512 0.9965; 0.8417 0.9200 0.2561; 0.6787 0.5007 0.5138; 0.8354 0.7491 0.5089; 0.6782 0.6736 0.7551; 0.8427 0.9143 0.7466", "Gd": "0.3301 0.0054 0.4895; 0.5070 0.3989 0.7478; 0.3273 0.6727 0.2391; 0.3281 0.4899 0.4775; 0.3255 0.6722 0.7470; 0.6703 0.0028 0.9921; 0.8467 0.4120 0.2461; 0.6700 0.6744 0.2454", "N": "0.9971 0.0044 0.1883; 0.1555 0.2458 0.1854; 0.9931 0.1631 0.4402; 0.1259 0.4045 0.4285; 0.9973 0.0059 0.6895; 0.1617 0.2441 0.6911; 0.9974 0.1648 0.9376; 0.1662 0.4105 0.9442; 0.0320 0.5205 0.1790; 0.1459 0.7713 0.1861; 0.9963 0.6631 0.4422; 0.1374 0.9127 0.4317; 0.0042 0.5013 0.6990; 0.1347 0.7678 0.6886; 0.0048 0.6661 0.9369; 0.1645 0.9192 0.9458; 0.3300 0.0066 0.2030; 0.5058 0.2365 0.1939; 0.3272 0.2013 0.4284; 0.5349 0.4036 0.4446; 0.3245 0.9936 0.7105; 0.4941 0.2105 0.6748; 0.3321 0.1673 0.9461; 0.4945 0.4162 0.9655; 0.3356 0.4670 0.2089; 0.4992 0.7817 0.1770; 0.3321 0.6950 0.4746; 0.5251 0.9099 0.4415; 0.3136 0.4828 0.6940; 0.5255 0.7622 0.6983; 0.3275 0.6598 0.9808; 0.4763 0.9097 0.9351; 0.6735 0.9985 0.2135; 0.8308 0.2244 0.1787; 0.6738 0.1617 0.4462; 0.8340 0.4149 0.4688; 0.6739 0.9976 0.7012; 0.8328 0.2514 0.6961; 0.6615 0.1953 0.9255; 0.8403 0.4203 0.9497; 0.6512 0.4881 0.1813; 0.8578 0.7652 0.1831; 0.6702 0.6641 0.4672; 0.8353 0.9122 0.4477; 0.6896 0.5125 0.7022; 0.8373 0.7520 0.6956; 0.6701 0.6703 0.9508; 0.8598 0.9069 0.9314"}}, "run_times": ["one phase's search with PET-MAD, and its r²SCAN+rVV10 relaxations in our DFT code (96 atoms): 171 s on 4 vCPUs (AMD EPYC).", "one phase's search with PET-MAD, and its r²SCAN+rVV10 relaxations in our DFT code (96 atoms): 135 s on 8 vCPUs (AMD EPYC).", "one phase's r²SCAN+rVV10 relaxations in our DFT code as a clamped film, with starts and steps from PET-MAD (96 atoms): 92 s on 8 vCPUs (AMD EPYC).", "one route's r²SCAN+rVV10 relaxations and elastic bands in our DFT code, with starts and steps from PET-MAD (96 atoms): 3,375 s on 8 vCPUs (Intel Xeon).", "r²SCAN+rVV10 single points in our DFT code, with a search for lower electronic states and Bader charges (96 atoms): 781 s on 8 vCPUs (Intel Xeon).", "the phases, bands and saddle relaxed again in r²SCAN, in our DFT code, with steps from PET-MAD (96 atoms): 760 s on 8 vCPUs (Intel Xeon).", "r²SCAN single points in our DFT code, with a search for lower electronic states (96 atoms): 156 s on 8 vCPUs (AMD EPYC).", "the phases, bands and saddle relaxed again in PBEsol, in our DFT code, with steps from PET-MAD (96 atoms): 369 s on 8 vCPUs (AMD EPYC).", "PBEsol single points in our DFT code, with a search for lower electronic states (96 atoms): 150 s on 8 vCPUs (Intel Xeon).", "the phases, bands and saddle relaxed again in LDA, in our DFT code, with steps from PET-MAD (96 atoms): 627 s on 8 vCPUs (Intel Xeon).", "LDA single points in our DFT code, with a search for lower electronic states (96 atoms): 174 s on 8 vCPUs (Intel Xeon).", "HSE06 single points in our DFT code, with a search for lower electronic states (96 atoms): 24 s on one H100."]}